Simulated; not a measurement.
{"formula": "Rh3Ir2Pt", "space_group": "P4/mmm", "property": "Mössbauer parameters", "of": {"nucleus": "193Ir"}, "method": {"name": "r²SCAN", "program": "dft", "known_error": "These runs use's own PAW data, which differ from the ground state's."}, "notes": ["Spin–orbit coupling is left out, which can move the gradients at and beside Ir and Pt. In our tests it moved some heavy elements' by next to nothing, and Bi's in Bi₂Se₃ by over half."], "caution": "Some of these results are doubtful; see the notes after them.", "values": {"sites": {"Ir": {"isomer_shift_mm_per_s": 0.52, "quadrupole_splitting_mm_per_s": 0.02}}}, "structure": {"cell": {"a": 2.709, "c": 11.555}, "sites": [["Rh", "1a", 0, 0, 0], ["Rh", "2g", 0, 0, 0.3265], ["Ir", "2h", 0.5, 0.5, 0.1665], ["Pt", "1d", 0.5, 0.5, 0.5]], "relaxed_in": "r²SCAN", "starting_structure": "a calculated one from the Alexandria database"}, "ground_state": {"method": "r²SCAN", "program": "dft", "energy_above_hull_meV_per_atom": 8, "magnetic_order": "none"}, "notes_on_the_results": {"notes": ["The parameters are for atoms at rest. Velocities are for the γ ray of 73 keV. The splitting has the sign of eQVzz, for the ground level's tabulated quadrupole moment Q of +751 mb (Stone, IAEA, INDC(NDS)-0833, 2021).", "At Ir, a coarser mesh of k-points changes the quadrupole splitting by 0.01 mm/s.", "So its gradient, in 10²¹ V/m², isn't given as a value: Vzz = +0.160 along c and η = 0.", "By Löwdin's projections in the DFT code, Ir's d orbitals hold 7.82 electrons, and dxy + dx²−y² − (dxz + dyz)/2 − dz² is −0.03, with z along the axis of Vzz. These counts move charge from anions to cations, so they compare only between sites with like neighbours, and to about 0.03 electron. A positive imbalance makes Vzz more positive, but uneven p orbitals, which aren't counted, often outweigh it.", "The isomer shift is against Ir metal, from the density at the nucleus by a straight line that is fitted to the measured shifts of 7 sites. So few sites make the known error itself unsure, and five of them are complex ions, which we calculated in salts of our own choice."]}, "run_times": {"this_property": ["r²SCAN single point with electric field gradients (6 atoms, 4,410 k-points): 34 s on 4 vCPUs (Intel Xeon).", "r²SCAN single point with electric field gradients on a coarser k-mesh as a check (6 atoms, 2,166 k-points): 17 s on 4 vCPUs (Intel Xeon).", "r²SCAN single point (6 atoms, 972 k-points): 15 s on 4 vCPUs (AMD EPYC).", "Together these used 4.4 vCPU-minutes."]}}